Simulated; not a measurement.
{"material": "CuZn(110) on ZrO₂(210) (polar orthorhombic hafnia structure)", "family": "metal films on oxides and halides", "design": {"metal": "CuZn(110)", "substrate": "o-ZrO2(210)"}, "interface": "CuZn(110) on ZrO₂(210) (polar orthorhombic hafnia structure)", "metal_structure": "caesium chloride", "model": "A clean film on a clean face, at 0 K. It is strained to a common cell with at least six of its atoms to a layer, and never to a smaller one or a multiple of that, even where the two lattices match, so it usually meets the face at many different sites. The work of adhesion is the work to part them, or twice the metal's surface energy if that is less. The contact angle follows from it by the Young–Dupré equation.", "method": "r²SCAN+rVV10 with PAW at 450 eV, in the DFT code. The learned potential PET-MAD searched for the face's reconstruction and the film's placing, and DFT relaxed the lowest that it found, with the ceramic's lower half held and the film's outer layers rigid. There is no dipole correction. Each material's crystal and surface energy, and an insulator's band edges, were calculated once beforehand, and aren't among this design's timed runs.", "check_against_measurements": {"summary": "The work of adhesion was compared with published wetting, mostly read at second hand (Harding 1970, Ogino 1973, Li 1992, Gladkikh 2015, and others). Nearly all is of liquid drops, whose works were divided by 0.78, the median ratio of the liquids' measured tensions to the calculated surface energies. On 46 pairs, changes were 0.73 J/m² off, against 0.84 for predicting none, but changes of substrate alone were no better than predicting none, and Fe, Co and Ni on silica came out about 1 J/m² too low. So the least change is supported only for a change of metal. A single contact angle, fitted to all pairs, does better, at 0.60. Pairs that reacted in the laboratory were left out, though some are allowed here, such as Ti on MgO. The angle was not scored, and the height and the barrier are unchecked. Three pairs that were found later, on Y₂O₃ and BaTiO₃, were missed by 0.4 to 0.6 J/m², and leave those figures nearly as they are. Only 16 of the listed crystals were compared, so the rest are unchecked, as are films of Sb, Bi and compounds.", "properties": {"work of adhesion": {"bar": "missed, with an error in a change of 0.73 J/m² where at most 0.45 was allowed, and 73% of signs right where 80% were needed", "least_change_taken_as_resolved": "0.8 J/m²"}}, "failed": {"a work of adhesion's change between two substrates": "an error in a change of 0.68 J/m², against a bar of 0.45 and 0.60 for predicting no change"}}, "known_limit": "The work to part is the strained film's, while the metal's surface energy is the unstrained one. The contact angle, the cap on the work of adhesion and any interface energy therefore mix the two, and may be biased where the strain changes the film's area by over 5%, as it does in this cell. The size of that bias wasn't calculated.", "warnings": ["The film is perfectly ordered, and none of its elements is let gather at a face. Its contact angle is only formal."], "work_of_adhesion_J_per_m2": 1.08, "work_to_part_J_per_m2": 1.08, "work_to_part_before_sides_relax_J_per_m2": 1.4, "work_to_part_by_PET_MAD_J_per_m2": 0.85, "given_back_as_sides_relax_J_per_m2": {"film": 0.09, "ceramic": 0.23}, "contact_angle_degrees": 109, "metal_surface_energy_J_per_m2": 1.61, "ceramic_surface_energy_mean_of_both_faces_J_per_m2": 1.75, "first_layer_above_highest_ceramic_atom_angstrom": 1.81, "first_layer_to_nearest_ceramic_atom": {"Cu–O": {"least_angstrom": 1.96, "mean_angstrom": 2.82, "film_atoms": 9, "film_atoms_near_the_least": 3, "near_means_within_angstrom": 0.35}, "Cu–Zr": {"least_angstrom": 2.72, "mean_angstrom": 3.25, "film_atoms": 9, "film_atoms_near_the_least": 2, "near_means_within_angstrom": 0.35}, "Zn–O": {"least_angstrom": 1.94, "mean_angstrom": 2.72, "film_atoms": 9, "film_atoms_near_the_least": 4, "near_means_within_angstrom": 0.35}, "Zn–Zr": {"least_angstrom": 2.8, "mean_angstrom": 3.23, "film_atoms": 9, "film_atoms_near_the_least": 3, "near_means_within_angstrom": 0.35}}, "in_the_top_angstrom_of_a_cell_of_the_bare_face": "4 O and 2 Zr", "area_angstrom2": 116.1, "film_principal_strains": [0.0654, 0.0133], "angle_as_laid_between_film_shortest_in_plane_bond_and_face_shortest_repeat_degrees": 29.3, "k_mesh": [3, 2, 1], "electron_barrier_with_HSE06_edges_eV": 1.91, "ceramic_HSE06_gap_on_its_mesh_eV": 5.52, "barrier_range_over_the_middle_atoms_eV": 0.69, "barrier_definition": "The bulk's HSE06 conduction edge, lined up on the electrostatic potential at the slab's middle atoms, less the slab's r²SCAN+rVV10 Fermi level. The range is the span of those atoms' line-ups. That span is between single sites of a thin, relaxed slab, and isn't the mean's error. In 173 test designs the innermost atoms alone moved the mean by at most about 0.25 eV.", "bulk_HSE06_and_r2SCAN_edges_seconds_on_16_CPUs": 137, "crystals": ["ZrO₂ is indexed in Pca21, with a = 5.271 Å, b = 5.061 Å, c = 5.084 Å, as DFT relaxed it. It started from the Materials Project's entry mp-556605, which PET-MAD relaxed first.", "CuZn is indexed in Pm-3m, with a = 2.906 Å, as DFT relaxed it. It started from the Crystallography Open Database's entry 9008814, which PET-MAD relaxed first."], "structure_relaxed_by_PET_MAD": {"cell_angstrom": [[0.0, -10.169, 0.0], [11.413, -5.084, 0.0], [0.0, 0.0, 27.801]], "elements": ["O", "O", "Zr", "Zr", "Zr", "Zr", "O", "O", "O", "O", "O", "O", "O", "O", "O", "O", "O", "O", "Zr", "Zr", "Zr", "Zr", "O", "O", "O", "O", "Zr", "Zr", "Zr", "Zr", "O", "O", "O", "O", "O", "O", "O", "O", "O", "O", "O", "O", "Zr", "Zr", "Zr", "Zr", "O", "O", "O", "O", "Zr", "Zr", "Zr", "Zr", "O", "O", "O", "O", "O", "O", "O", "O", "O", "O", "O", "O", "Zr", "Zr", "Zr", "Zr", "O", "O", "O", "O", "Zr", "Zr", "Zr", "Zr", "O", "O", "O", "O", "O", "O", "O", "O", "O", "O", "O", "O", "Zr", "Zr", "Zr", "Zr", "O", "O", "Zn", "Zn", "Zn", "Zn", "Zn", "Zn", "Zn", "Zn", "Zn", "Cu", "Cu", "Cu", "Cu", "Cu", "Cu", "Cu", "Cu", "Cu", "Zn", "Zn", "Zn", "Zn", "Zn", "Zn", "Zn", "Zn", "Zn", "Cu", "Cu", "Cu", "Cu", "Cu", "Cu", "Cu", "Cu", "Cu", "Zn", "Zn", "Zn", "Zn", "Zn", "Zn", "Zn", "Zn", "Zn", "Cu", "Cu", "Cu", "Cu", "Cu", "Cu", "Cu", "Cu", "Cu", "Zn", "Zn", "Zn", "Zn", "Zn", "Zn", "Zn", "Zn", "Zn", "Cu", "Cu", "Cu", "Cu", "Cu", "Cu", "Cu", "Cu", "Cu"], "positions_angstrom": [[10.272, -9.264, 5.537], [10.272, -14.348, 5.537], [0.223, -8.08, 6.309], [0.223, -2.996, 6.309], [5.986, -10.02, 6.143], [5.986, -4.936, 6.143], [4.438, -8.983, 5.5], [4.438, -3.899, 5.5], [7.579, -8.811, 6.306], [7.579, -3.727, 6.306], [7.705, -6.22, 6.546], [7.705, -11.305, 6.546], [1.831, -9.231, 6.485], [1.831, -4.147, 6.485], [1.883, -6.706, 6.622], [1.883, -1.622, 6.622], [5.22, -6.67, 6.89], [5.22, -11.754, 6.89], [3.53, -7.872, 6.917], [3.53, -2.788, 6.917], [9.207, -10.059, 7.046], [9.207, -4.975, 7.046], [10.495, -6.694, 7.254], [10.495, -11.778, 7.254], [5.668, -9.215, 7.963], [5.668, -4.131, 7.963], [7.072, -7.538, 7.973], [7.072, -12.623, 7.973], [1.585, -10.334, 8.22], [1.585, -5.25, 8.22], [11.138, -9.17, 8.043], [11.138, -14.254, 8.043], [3.166, -8.957, 8.626], [3.166, -3.873, 8.626], [3.269, -6.398, 8.846], [3.269, -11.482, 8.846], [8.581, -8.883, 8.72], [8.581, -13.968, 8.72], [8.648, -6.36, 9.026], [8.648, -11.444, 9.026], [0.803, -6.888, 9.332], [0.803, -1.804, 9.332], [10.329, -7.62, 9.271], [10.329, -12.704, 9.271], [4.773, -10.162, 9.559], [4.773, -5.077, 9.559], [5.906, -6.916, 9.575], [5.906, -12.0, 9.575], [1.319, -9.415, 10.327], [1.323, -4.326, 10.321], [2.51, -7.672, 10.346], [2.504, -2.585, 10.353], [8.399, -10.126, 10.595], [8.407, -5.033, 10.598], [6.51, -9.402, 10.577], [6.518, -4.314, 10.573], [10.044, -8.88, 10.898], [10.058, -13.965, 10.899], [10.166, -6.326, 11.221], [10.165, -11.408, 11.17], [4.027, -8.96, 11.081], [4.028, -3.876, 11.086], [4.156, -6.428, 11.295], [4.135, -11.512, 11.291], [7.606, -6.616, 11.871], [7.616, -11.707, 11.857], [5.783, -7.732, 11.652], [5.789, -2.633, 11.644], [0.286, -10.128, 11.936], [0.267, -5.042, 11.921], [1.657, -6.692, 11.983], [1.626, -1.625, 12.01], [8.221, -9.233, 12.682], [8.252, -4.163, 12.678], [9.474, -7.548, 12.788], [9.507, -12.622, 12.763], [3.814, -10.36, 12.935], [3.84, -5.271, 12.931], [2.087, -9.242, 13.007], [2.096, -4.176, 13.029], [5.422, -9.179, 13.232], [5.455, -4.099, 13.22], [5.495, -6.623, 13.455], [5.49, -11.697, 13.428], [11.018, -8.76, 13.286], [11.03, -13.859, 13.304], [11.135, -6.275, 13.78], [11.123, -11.374, 13.643], [2.896, -6.393, 14.498], [2.912, -1.35, 14.492], [1.271, -7.559, 13.846], [1.278, -2.524, 13.894], [7.037, -10.482, 13.753], [7.067, -5.414, 13.725], [8.463, -6.789, 14.367], [8.461, -11.867, 14.323], [13.713, -20.418, 16.034], [9.767, -18.971, 16.317], [5.863, -17.296, 16.264], [14.868, -17.782, 16.154], [11.09, -16.087, 15.89], [7.251, -14.278, 16.357], [12.189, -23.538, 16.516], [8.644, -21.779, 16.228], [16.27, -24.973, 16.26], [14.689, -22.97, 16.21], [11.244, -21.12, 16.278], [7.274, -19.601, 16.424], [16.284, -19.931, 16.353], [12.246, -18.452, 16.502], [8.486, -16.527, 16.288], [13.768, -15.292, 16.095], [9.752, -13.99, 16.449], [5.935, -12.047, 16.435], [15.448, -21.448, 18.189], [11.571, -19.776, 18.37], [7.924, -18.033, 18.247], [16.764, -18.601, 18.329], [13.02, -16.853, 18.2], [9.013, -15.276, 18.332], [14.149, -24.266, 18.256], [10.46, -22.566, 18.248], [6.549, -20.875, 18.376], [13.001, -21.87, 18.171], [9.062, -20.391, 18.255], [16.747, -23.672, 18.334], [14.188, -19.194, 18.208], [10.473, -17.365, 18.116], [6.542, -15.858, 18.255], [11.532, -14.832, 18.274], [7.914, -12.898, 18.264], [15.47, -16.343, 18.173], [13.554, -20.6, 20.246], [9.75, -18.905, 20.246], [5.945, -17.21, 20.246], [14.822, -17.775, 20.246], [11.018, -16.08, 20.246], [7.213, -14.385, 20.246], [12.286, -23.424, 20.246], [8.481, -21.729, 20.246], [16.09, -25.119, 20.246], [14.822, -22.859, 20.246], [11.018, -21.164, 20.246], [7.213, -19.47, 20.246], [16.09, -20.035, 20.246], [12.286, -18.34, 20.246], [8.481, -16.645, 20.246], [13.554, -15.515, 20.246], [9.75, -13.82, 20.246], [5.945, -12.126, 20.246], [15.456, -21.447, 22.301], [11.652, -19.752, 22.301], [7.847, -18.057, 22.301], [16.724, -18.622, 22.301], [12.92, -16.928, 22.301], [9.116, -15.233, 22.301], [14.188, -24.272, 22.301], [10.384, -22.577, 22.301], [6.579, -20.882, 22.301], [12.92, -22.012, 22.301], [9.116, -20.317, 22.301], [16.724, -23.707, 22.301], [14.188, -19.187, 22.301], [10.384, -17.492, 22.301], [6.579, -15.798, 22.301], [11.652, -14.668, 22.301], [7.847, -12.973, 22.301], [15.456, -16.363, 22.301]]}, "structure_relaxed_by_DFT": {"cell_angstrom": [[0.0, -10.169, 0.0], [11.413, -5.084, 0.0], [0.0, 0.0, 27.801]], "elements": ["O", "O", "Zr", "Zr", "Zr", "Zr", "O", "O", "O", "O", "O", "O", "O", "O", "O", "O", "O", "O", "Zr", "Zr", "Zr", "Zr", "O", "O", "O", "O", "Zr", "Zr", "Zr", "Zr", "O", "O", "O", "O", "O", "O", "O", "O", "O", "O", "O", "O", "Zr", "Zr", "Zr", "Zr", "O", "O", "O", "O", "Zr", "Zr", "Zr", "Zr", "O", "O", "O", "O", "O", "O", "O", "O", "O", "O", "O", "O", "Zr", "Zr", "Zr", "Zr", "O", "O", "O", "O", "Zr", "Zr", "Zr", "Zr", "O", "O", "O", "O", "O", "O", "O", "O", "O", "O", "O", "O", "Zr", "Zr", "Zr", "Zr", "O", "O", "Zn", "Zn", "Zn", "Zn", "Zn", "Zn", "Zn", "Zn", "Zn", "Cu", "Cu", "Cu", "Cu", "Cu", "Cu", "Cu", "Cu", "Cu", "Zn", "Zn", "Zn", "Zn", "Zn", "Zn", "Zn", "Zn", "Zn", "Cu", "Cu", "Cu", "Cu", "Cu", "Cu", "Cu", "Cu", "Cu", "Zn", "Zn", "Zn", "Zn", "Zn", "Zn", "Zn", "Zn", "Zn", "Cu", "Cu", "Cu", "Cu", "Cu", "Cu", "Cu", "Cu", "Cu", "Zn", "Zn", "Zn", "Zn", "Zn", "Zn", "Zn", "Zn", "Zn", "Cu", "Cu", "Cu", "Cu", "Cu", "Cu", "Cu", "Cu", "Cu"], "positions_angstrom": [[10.272, -9.264, 5.537], [10.272, -14.348, 5.537], [0.223, -8.08, 6.309], [0.223, -2.996, 6.309], [5.986, -10.02, 6.143], [5.986, -4.936, 6.143], [4.438, -8.983, 5.5], [4.438, -3.899, 5.5], [7.579, -8.811, 6.306], [7.579, -3.727, 6.306], [7.705, -6.22, 6.546], [7.705, -11.305, 6.546], [1.831, -9.231, 6.485], [1.831, -4.147, 6.485], [1.883, -6.706, 6.622], [1.883, -1.622, 6.622], [5.22, -6.67, 6.89], [5.22, -11.754, 6.89], [3.53, -7.872, 6.917], [3.53, -2.788, 6.917], [9.207, -10.059, 7.046], [9.207, -4.975, 7.046], [10.495, -6.694, 7.254], [10.495, -11.778, 7.254], [5.668, -9.215, 7.963], [5.668, -4.131, 7.963], [7.072, -7.538, 7.973], [7.072, -12.623, 7.973], [1.585, -10.334, 8.22], [1.585, -5.25, 8.22], [11.138, -9.17, 8.043], [11.138, -14.254, 8.043], [3.166, -8.957, 8.626], [3.166, -3.873, 8.626], [3.269, -6.398, 8.846], [3.269, -11.482, 8.846], [8.581, -8.883, 8.72], [8.581, -13.968, 8.72], [8.648, -6.36, 9.026], [8.648, -11.444, 9.026], [0.803, -6.888, 9.332], [0.803, -1.804, 9.332], [10.329, -7.62, 9.271], [10.329, -12.704, 9.271], [4.773, -10.162, 9.559], [4.773, -5.077, 9.559], [5.906, -6.916, 9.575], [5.906, -12.0, 9.575], [1.316, -9.416, 10.302], [1.317, -4.328, 10.29], [2.511, -7.678, 10.354], [2.504, -2.591, 10.362], [8.402, -10.121, 10.605], [8.407, -5.031, 10.61], [6.51, -9.402, 10.554], [6.516, -4.314, 10.551], [10.05, -8.879, 10.884], [10.062, -13.964, 10.887], [10.172, -6.323, 11.199], [10.169, -11.407, 11.155], [4.031, -8.953, 11.067], [4.028, -3.87, 11.068], [4.171, -6.419, 11.29], [4.152, -11.504, 11.29], [7.609, -6.615, 11.842], [7.62, -11.705, 11.837], [5.79, -7.734, 11.664], [5.794, -2.639, 11.658], [0.289, -10.126, 11.94], [0.273, -5.039, 11.92], [1.685, -6.676, 11.973], [1.651, -1.608, 11.991], [8.205, -9.214, 12.651], [8.228, -4.142, 12.648], [9.476, -7.533, 12.782], [9.505, -12.614, 12.762], [3.805, -10.383, 12.948], [3.824, -5.287, 12.936], [2.089, -9.234, 12.979], [2.087, -4.16, 12.98], [5.428, -9.19, 13.205], [5.448, -4.105, 13.186], [5.496, -6.625, 13.459], [5.497, -11.702, 13.442], [11.008, -8.763, 13.272], [11.022, -13.858, 13.294], [11.137, -6.271, 13.737], [11.13, -11.367, 13.616], [2.885, -6.39, 14.475], [2.903, -1.366, 14.467], [1.266, -7.562, 13.84], [1.26, -2.527, 13.882], [7.04, -10.474, 13.74], [7.058, -5.398, 13.722], [8.466, -6.766, 14.334], [8.483, -11.84, 14.313], [13.765, -20.427, 16.068], [9.777, -19.004, 16.326], [5.893, -17.322, 16.274], [14.867, -17.835, 16.151], [11.154, -16.094, 15.973], [7.292, -14.304, 16.354], [12.227, -23.566, 16.499], [8.648, -21.776, 16.233], [16.287, -24.993, 16.279], [14.709, -22.973, 16.205], [11.288, -21.137, 16.252], [7.285, -19.59, 16.404], [16.34, -19.955, 16.352], [12.242, -18.464, 16.484], [8.556, -16.55, 16.252], [13.809, -15.352, 16.118], [9.788, -13.991, 16.443], [5.94, -12.089, 16.398], [15.463, -21.464, 18.152], [11.585, -19.797, 18.335], [7.927, -18.032, 18.201], [16.767, -18.605, 18.302], [13.018, -16.859, 18.154], [9.022, -15.288, 18.299], [14.167, -24.283, 18.24], [10.468, -22.561, 18.206], [6.552, -20.892, 18.327], [13.014, -21.897, 18.154], [9.066, -20.387, 18.254], [16.766, -23.686, 18.315], [14.177, -19.202, 18.225], [10.475, -17.403, 18.13], [6.544, -15.853, 18.239], [11.545, -14.813, 18.275], [7.918, -12.909, 18.24], [15.474, -16.369, 18.149], [13.55, -20.604, 20.194], [9.746, -18.91, 20.194], [5.942, -17.215, 20.194], [14.819, -17.78, 20.194], [11.014, -16.085, 20.194], [7.21, -14.39, 20.194], [12.282, -23.429, 20.194], [8.478, -21.734, 20.194], [16.087, -25.124, 20.194], [14.819, -22.864, 20.194], [11.014, -21.169, 20.194], [7.21, -19.475, 20.194], [16.087, -20.04, 20.194], [12.282, -18.345, 20.194], [8.478, -16.65, 20.194], [13.55, -15.52, 20.194], [9.746, -13.825, 20.194], [5.942, -12.131, 20.194], [15.453, -21.452, 22.249], [11.648, -19.757, 22.249], [7.844, -18.062, 22.249], [16.721, -18.627, 22.249], [12.916, -16.932, 22.249], [9.112, -15.238, 22.249], [14.184, -24.276, 22.249], [10.38, -22.582, 22.249], [6.576, -20.887, 22.249], [12.916, -22.017, 22.249], [9.112, -20.322, 22.249], [16.721, -23.712, 22.249], [14.184, -19.192, 22.249], [10.38, -17.497, 22.249], [6.576, -15.803, 22.249], [11.648, -14.673, 22.249], [7.844, -12.978, 22.249], [15.453, -16.368, 22.249]]}, "run_times": ["search of a film's placings with PET-MAD (168 atoms): 247 s on 16 vCPUs (AMD EPYC).", "r²SCAN+rVV10 relaxation of a slab, 5 runs (72 to 168 atoms): 64 to 541 s each on 16 vCPUs (AMD EPYC, Intel Xeon).", "r²SCAN+rVV10 levels of a slab (168 atoms): 589 s on 16 vCPUs (Intel Xeon)."]}